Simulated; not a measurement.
{"step": "CH3Cl* → CH3* + Cl*", "face": "Ru(0001)", "about": "Part of a network of reactions for the thermal atomic layer deposition of Ru on itself. The slab was cut from the crystal at rev-vdW-DF2's lattice (a = 2.711, c = 4.276 Å), and is 6.4 Å thick, with its lowest 50% of atoms held. In rev-vdW-DF2's tests of this slab with Cl, CO and an adatom, a finer k-mesh than the energies' moved an energy of adsorption by up to 0.01 eV (0.5%), a wider cell (where the site was the same) by 0.01 eV (0.6%), and more held layers by 0.07 eV (3.3%), where the percentages are of those energies' mean size.", "method": "Plane-wave PAW DFT in our DFT code. rev-vdW-DF2 made the structures and vibrations, from starts that learned potentials proposed, and r²SCAN+rVV10, optB88-vdW and RPBE are single points on those structures. optB88-vdW is close kin to rev-vdW-DF2, so their agreement shows little, and RPBE has no dispersion, so it binds large fragments too weakly. A star marks what is adsorbed. Each fragment is alone in its cell on a clean face, where a film that grows is crowded and rough. Energies are electronic, with no zero-point energy unless they say so. The slab is Ru64, with its lowest 32 atoms held, in a cell of 1.02 nm² by 25 Å, with a dipole correction. Its k-mesh is 2×2 shifted for structures and 3×3 shifted for energies, which are extrapolated from a Gaussian smearing of 0.2 eV. Each energy had a search for lower electronic states. rev-vdW-DF2's also tested for a magnet, and the other methods have spin only where it found one. Wavenumbers are with the slab held still, so by the reduced mass the stretch of a bond to one of its atoms is too low, by up to about half where that atom is much the lighter. Reactants and products are each at their lowest found, and apart, from runs that aren't among those timed here. Free molecules and solids were relaxed in rev-vdW-DF2 too, in cells and meshes of their own, and each method has one cutoff for them and the slab. Atoms count as bonded within 1.22 times the sum of their covalent radii plus 0.1 Å, and hollows of different stacking aren't told apart.", "search": "The learned potential PET-MAD began 18 scans and 40 guesses with the bonds half made, and refined the lowest, which it also tried at 24 other places. Another learned potential climbed from 32 copies of the lowest tops. DFT tried 4 of the lowest paths, and a lower one may exist. Moves between sites and conformers are taken to be faster than the step. One calculator jumped between all these structures, which is the likely cause of any warning on its trajectory's energy.", "known_errors": ["Against 15 barriers of small molecules on Ru, Rh, Ir and NiAl, derived from measurements (three are those of functionals that match molecular beams, one of them RPBE), the mean absolute error was 0.41 eV (46% of the mean size) in rev-vdW-DF2, 0.50 (55%) in r²SCAN+rVV10, 0.35 (39%) in optB88-vdW and 0.16 (18%) in RPBE. On average rev-vdW-DF2 put the 7 from the gas 0.56 eV (77%) too low, the 5 splittings on the surface 0.29 eV (31%) too low and the 3 recombinations 0.28 eV (22%) too high. In rev-vdW-DF2, 29 differences between them of over 0.2 eV (0.87 on average) were 58% off, and 86% had the right sign. So rev-vdW-DF2 missed our pass mark (0.2 eV and 25%, with differences under 50% off and 85% right in sign). RPBE met it. Trends between faces are barely tested. No measured case had a halogen, a precursor or a large ligand, or was on Mo or a silicide.", "A random 162 steps were searched again on PET-MAD alone, about three times as hard and from another seed. In rev-vdW-DF2 its top was over 0.1 eV lower (about 14% of a typical barrier) in 24, and that much higher in 11. Only 10 of the lower ones were converged saddles that lead to the products, and those were at most 0.5 eV lower.", "As a test of the program alone, VASP made r²SCAN+rVV10 single points on the same structures for 1099 steps of smaller fragments without spin. Its barriers differed from our DFT code's by a mean 0.004 eV (0.6% of their mean size), and by at most 0.03."], "outcome": "The top is a saddle that was converged on DFT's forces, with a negative curvature along its mode. DFT relaxations from its two sides gave the structures before and after it. Those could stop at 0.05 eV/Å, so either may be a shelf and no true minimum.", "top_above_the_reactants_eV": {"rev-vdW-DF2": 0.61, "r²SCAN+rVV10": 0.63, "optB88-vdW": 0.69, "RPBE": 0.92, "range": "0.31 eV, 44% of their mean size (0.08 eV without RPBE)"}, "top_above_the_free_molecule_eV": {"rev-vdW-DF2": -0.05, "r²SCAN+rVV10": -0.17, "optB88-vdW": 0.01, "RPBE": 0.93, "range": "1.10 eV, 379% of their mean size (0.18 eV without RPBE)", "signs": "differ, but only by RPBE's"}, "reaction_energy_eV": {"rev-vdW-DF2": -1.96, "r²SCAN+rVV10": -2.19, "optB88-vdW": -1.8, "RPBE": -1.55, "range": "0.64 eV, 34% of their mean size (0.39 eV without RPBE)", "signs": "agree"}, "rates": {"about": "By transition-state theory, at kT/h over the highest in free energy of the top and the two sides, with no tunnelling, diffusion or count of equivalent paths. Where two fragments meet, a constant is per site, and is to be multiplied by both coverages. The adsorbate's atoms vibrate harmonically on a rigid slab, with imaginary modes and those under 50 cm⁻¹ raised to that, which understates the entropy of what is loosely bound.", "°C": [200, 300, 400], "forward": {"rev-vdW-DF2_zero_point_change_to_the_top_eV": -0.11, "rev-vdW-DF2_prefactor_over_the_top_at_300_°C_per_s": "3.0e+12", "log10_rate_constant_per_s": {"rev-vdW-DF2": [7.1, 8.1, 8.8], "r²SCAN+rVV10": [6.9, 7.9, 8.6], "optB88-vdW": [6.3, 7.4, 8.2], "RPBE": [3.8, 5.4, 6.5], "range": [3.3, 2.7, 2.3], "range_without_RPBE": [0.8, 0.7, 0.6]}}, "backward": {"rev-vdW-DF2_zero_point_change_to_the_top_eV": 0.0, "rev-vdW-DF2_prefactor_over_the_top_at_300_°C_per_s": "8.8e+13", "log10_rate_constant_per_s": {"rev-vdW-DF2": [-13.5, -8.7, -5.3], "r²SCAN+rVV10": [-16.2, -10.9, -7.1], "optB88-vdW": [-12.6, -7.9, -4.7], "RPBE": [-12.4, -7.8, -4.5], "range": [3.8, 3.1, 2.6], "range_without_RPBE": [3.6, 3.0, 2.4]}}, "from_the_gas": {"about": "Of an ideal gas that is trapped at every collision, and then either leaves or takes this step, on 15 sites a nm².", "collisions_per_site_and_s_at_10_Pa": [11000.0, 10000.0, 9500.0], "log10_chance_per_collision": {"rev-vdW-DF2": [-1.6, -1.7, -1.7], "r²SCAN+rVV10": [-0.5, -0.7, -0.8], "optB88-vdW": [-2.3, -2.2, -2.1], "RPBE": [-12.1, -10.3, -9.0], "range": [11.6, 9.6, 8.2], "range_without_RPBE": [1.8, 1.5, 1.3]}}}, "in_rev-vdW-DF2": {"apart": {"CH3Cl*": "Cl to 1 Ru", "CH3*": "C to 3 Ru", "Cl*": "Cl to 3 Ru"}, "along_the_path": {"before": {"eV_against_the_top_on_the_structures_mesh": -0.5, "parting_C1–Cl5_Å": 1.85, "bonded": "Cl to 2 Ru"}, "top": {"eV_against_the_top_on_the_structures_mesh": 0.0, "parting_C1–Cl5_Å": 2.13, "bonded": "H to 1 Ru; Cl to 2 Ru"}, "after": {"eV_against_the_top_on_the_structures_mesh": -2.06, "parting_C1–Cl5_Å": 3.54, "bonded": "C to 1 Ru; Cl to 3 Ru"}}, "at_the_top": {"bonds_to_the_slab_Å": {"H2–Ru(s)": [1.89], "Cl5–Ru(s)": [2.43, 2.43]}, "own_bonds_Å": {"C1–H2": 1.15, "C1–H3": 1.09, "C1–H4": 1.09, "C1–Cl5": 2.13}, "bader_charge_e": -0.2, "bader_charges_e": {"C1": -0.08, "H2": 0.01, "H3": 0.07, "H4": 0.07, "Cl5": -0.29}, "work_function_eV": {"clean": 5.3, "with_it": 4.62}, "d_band_centre_of_the_bonded_atoms_when_clean_eV": -1.46, "largest_move_of_a_slab_atom_Å": 0.05, "wavenumbers_cm-1": "349i 56 76 125 138 158 218 715 841 1191 1233 1415 2284 3020 3129", "structure_Å": "C1 0.00 0.00 2.56; H2 -0.75 0.50 1.85; H3 0.45 0.79 3.18; H4 -0.50 -0.80 3.11; Cl5 1.79 -1.03 2.03; Ru(s) -0.29 0.18 0.05; Ru(s) 1.10 -2.19 0.01; Ru(s) 2.45 0.16 0.01"}}, "notes": ["No barrier was sought between the gas and its adsorbed state."], "run_times": ["a search for a fragment's poses with the learned potential PET-MAD (69 atoms): 121 s on 16 vCPUs (AMD EPYC).", "a search for a step's saddles with the learned potential PET-MAD (69 atoms): 481 s on 16 vCPUs (AMD EPYC).", "rev-vdW-DF2 search for a saddle and its ends in our DFT code, with the learned potential PET-MAD choosing the steps, 2 runs (69 atoms): 833 to 1,174 s each on 16 vCPUs (AMD EPYC).", "rev-vdW-DF2 relaxation of a slab in our DFT code (64 atoms): 29 s on 16 vCPUs (AMD EPYC).", "rev-vdW-DF2 single point on a slab in our DFT code, with a search for lower electronic states, 3 runs (64 to 69 atoms): 18 to 379 s each on 16 vCPUs (AMD EPYC).", "r²SCAN+rVV10 single point on a slab in our DFT code, with a search for lower electronic states, 2 runs (64 to 69 atoms): 115 to 310 s each on 16 vCPUs (AMD EPYC, Intel Xeon).", "optB88-vdW single point on a slab in our DFT code, with a search for lower electronic states, 2 runs (64 to 69 atoms): 35 to 93 s each on 16 vCPUs (AMD EPYC).", "RPBE single point on a slab in our DFT code, with a search for lower electronic states, 2 runs (64 to 69 atoms): 31 to 56 s each on 16 vCPUs (AMD EPYC).", "searches for saddles and their ends with a learned potential, and not DFT (69 atoms): 14 s on one shared H100.", "rev-vdW-DF2 force constants of an adsorbate by finite differences in our DFT code (69 atoms): 547 s on 16 vCPUs (AMD EPYC)."]}